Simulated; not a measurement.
{"formula": "NaScSiS4", "space_group": "P2_1/m", "property": "electric field gradients and quadrupole couplings", "method": {"name": "r²SCAN", "program": "dft", "known_error": "In our tests on 74 crystals, 83 quadrupole couplings of various elements lay typically 10% from the measured ones, and within 25% four times in five, though small ones can be far off."}, "notes": ["The gradients are for atoms at rest. Vzz is the tensor's principal value of largest size. A coupling is the size of eQVzz/h, for the isotope's tabulated quadrupole moment Q (Stone, IAEA, INDC(NDS)-0833, 2021). A site's number counts its element's sites in the structure's order.", "The remaining notes are on the crystal's structure and ground state.", "The gap in r²SCAN is typically 20 to 30% too narrow, by our tests."], "caution": "Some of these results are doubtful; see the notes after them.", "values": {"sites": {"Na": {"Vzz_1e21_V_per_m2": -0.34, "asymmetry": 0.27, "Vzz_axis": "at 30° to its shortest bond (to S)", "isotope": "23Na", "quadrupole_coupling_size_MHz": 0.857, "highest_NQR_line_MHz": 0.434}, "Sc": {"Vzz_1e21_V_per_m2": 3.35, "asymmetry": 0.82, "isotope": "45Sc", "quadrupole_coupling_size_MHz": 17.8, "highest_NQR_line_MHz": 3.54}, "Si": {"Vzz_1e21_V_per_m2": 1.27, "asymmetry": 0.74}, "S1": {"Vzz_1e21_V_per_m2": 9.4, "asymmetry": 0.49, "isotope": "33S", "quadrupole_coupling_size_MHz": 15.8, "highest_NQR_line_MHz": 8.2}, "S2": {"Vzz_1e21_V_per_m2": 8.42, "asymmetry": 0.4, "isotope": "33S", "quadrupole_coupling_size_MHz": 14.1, "highest_NQR_line_MHz": 7.25}, "S3": {"Vzz_1e21_V_per_m2": 7.67, "asymmetry": 0.13, "isotope": "33S", "quadrupole_coupling_size_MHz": 12.9, "highest_NQR_line_MHz": 6.45}}}, "structure": {"cell": {"a": 6.165, "b": 6.577, "c": 7.724, "beta": 106.34}, "sites": [["Na", "2e", 0.2388, 0.25, 0.0571], ["Sc", "2e", 0.2186, 0.25, 0.5515], ["Si", "2e", 0.7541, 0.25, 0.6738], ["S", "2e", 0.5472, 0.25, 0.8452], ["S", "2e", 0.5471, 0.25, 0.4077], ["S", "4f", 0.0098, 0.504, 0.2818]], "relaxed_in": "r²SCAN", "starting_structure": "a calculated one from the Alexandria database"}, "ground_state": {"method": "r²SCAN", "program": "dft", "energy_above_hull_meV_per_atom": 53, "magnetic_order": "none"}, "notes_on_the_results": {"notes": ["Where the asymmetry is near 1, Vzz's sign and axis say little."]}, "run_times": {"this_property": ["r²SCAN single point with electric field gradients (14 atoms, 120 k-points): 8 s on 4 vCPUs (AMD EPYC)."]}}